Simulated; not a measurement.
{"formula": "Cu3AsO4", "space_group": "I-42m", "property": "Raman spectrum", "method": {"name": "harmonic modes at Γ, from force constants by perturbation theory in r²SCAN", "program": "The DFT code, with our own scripts for the modes and their symmetries", "known_error": "In our tests on 8 metals, half of 23 measured Raman lines were met within 2.1%, but three were 13 to 15% off; none of those crystals had an imaginary mode at Γ."}, "notes": ["Only a few kinds of bond are examined in naming a mode's motion, so it may also stretch others.", "The lines' areas aren't calculated.", "A negative frequency is an imaginary one.", "The k-points can move a metal's low modes far: in our tests a denser mesh raised one by half in one metal, and made a large imaginary one real in another.", "The remaining notes are on the crystal's structure and ground state.", "r²SCAN binds monovalent Cu in oxides too weakly against divalent Cu and the metal, by about 0.1 eV for each Cu atom in our test against measurement. So it makes Cu₂O unstable against CuO and Cu, though the real one is stable.", "r²SCAN puts Cu's and Ag's filled d levels too high, so such a compound's gap is typically 0.8 to 1.5 eV too narrow, and can close."], "caution": "Some of these results are doubtful; see the notes after them.", "structure": {"cell": {"a": 4.576, "c": 9.147}, "sites": [["Cu", "2a", 0, 0, 0], ["Cu", "4d", 0, 0.5, 0.25], ["As", "2b", 0, 0, 0.5], ["O", "8i", 0.2169, 0.2169, 0.3911]], "relaxed_in": "r²SCAN", "starting_structure": "a calculated one from the Open Quantum Materials Database"}, "values": {"lines_allowed_by_symmetry": 14, "strongest_line_cm-1": null, "strongest_line_percent_of_area": null, "strongest_line_efficiency_1e-9_per_cm_per_sr": null, "total_efficiency_1e-9_per_cm_per_sr": null, "lines": [{"frequency_cm-1": -98, "symmetry": "B2", "kinetic_energy_and_motion": "Cu 80%"}, {"frequency_cm-1": -64, "symmetry": "E", "kinetic_energy_and_motion": "Cu 86%"}, {"frequency_cm-1": -49, "symmetry": "E", "kinetic_energy_and_motion": "Cu 79%, As 15%"}, {"frequency_cm-1": 82, "symmetry": "B1", "kinetic_energy_and_motion": "Cu 95%"}, {"frequency_cm-1": 139, "symmetry": "E", "kinetic_energy_and_motion": "Cu 61%, O 25%"}, {"frequency_cm-1": 175, "symmetry": "B2", "kinetic_energy_and_motion": "Cu 62%, O 19%, As 19%"}, {"frequency_cm-1": 288, "symmetry": "E", "kinetic_energy_and_motion": "O 85%; turns AsO₄ groups"}, {"frequency_cm-1": 315, "symmetry": "B2", "kinetic_energy_and_motion": "O 77%, As 23%; bends AsO₄ groups"}, {"frequency_cm-1": 325, "symmetry": "E", "kinetic_energy_and_motion": "O 76%, As 20%; bends AsO₄ groups"}, {"frequency_cm-1": 386, "symmetry": "A1", "kinetic_energy_and_motion": "O 100%; bends AsO₄ groups"}, {"frequency_cm-1": 393, "symmetry": "B1", "kinetic_energy_and_motion": "O 95%; bends AsO₄ groups"}, {"frequency_cm-1": 635, "symmetry": "A1", "kinetic_energy_and_motion": "O 100%; stretches As–O symmetrically"}, {"frequency_cm-1": 695, "symmetry": "E", "kinetic_energy_and_motion": "O 78%, As 22%; stretches As–O antisymmetrically"}, {"frequency_cm-1": 702, "symmetry": "B2", "kinetic_energy_and_motion": "O 78%, As 22%; stretches As–O antisymmetrically"}], "optical_modes_by_where_symmetry_allows_them": {"Raman": "2A1 + 2B1", "Raman and infrared": "4B2 + 6E", "neither Raman nor infrared": "A2"}}, "ground_state": {"method": "r²SCAN", "program": "dft", "energy_above_hull_meV_per_atom": 157, "magnetic_order": "none"}, "notes_on_the_results": {"notes": ["In r²SCAN the crystal has no gap, so any laser would be in resonance.", "An imaginary frequency means that in r²SCAN the crystal would distort along that vibration. Moving the atoms along the vibration at 98i cm⁻¹ would lower the space group to Fmm2.", "Its harmonic spectrum, by frozen waves, has a mode of 95i cm⁻¹ at Γ, so the crystal may distort at 0 K, and all of this is for the undistorted structure."]}, "run_times": {"this_property": ["r²SCAN DFPT Γ-point phonons with their ground state (8 atoms, 972 k-points): 15 min on 16 vCPUs (Intel Xeon)."]}}